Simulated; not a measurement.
{"formula": "YCoGe", "space_group": "P4/nmm", "property": "magnetic moments under pressure", "method": {"name": "r²SCAN, from cells of slightly less and more volume with the shape and atoms relaxed, at 0 K", "program": "dft", "known_error": "In our tests of r²SCAN on three strongly magnetic metals, the net moment's fall with pressure was within 12% of the measured one in two of them, but three times too small in YFe₂, and in 29 crystals whose d ln m/d ln V was 1 or more, another meta-GGA found no magnetic order in half, and typically differed by a factor of two in the rest."}, "notes": ["The remaining notes are on the crystal's structure and ground state.", "r²SCAN puts the magnetic metals Cr, Fe and Co too low in energy beside many of their compounds, so one that has been made can seem unstable, most of all where that element is among its competing phases.", "r²SCAN can give a metal moments that are too large, or that the real one lacks, and can choose the wrong order."], "caution": "The crystal's structure or ground state is in some doubt; see the notes after the results.", "structure": {"origin_choice": 2, "cell": {"a": 4.19, "c": 6.354}, "sites": [["Y", "2c", 0.25, 0.25, 0.3051], ["Co", "2a", 0.75, 0.25, 0], ["Ge", "2c", 0.25, 0.25, 0.7968]], "relaxed_in": "r²SCAN", "starting_structure": "a calculated one from the Open Quantum Materials Database"}, "values": {"log_moment_slope_with_log_volume": 1.26, "hydrostatic_bulk_modulus_GPa": 89.2}, "ground_state": {"method": "r²SCAN", "program": "dft", "energy_above_hull_meV_per_atom": 7, "magnetic_order": "antiferromagnetic"}, "notes_on_the_results": {"notes": ["With 2% less and more volume (steps of 0.02 in ln V), and the shape and atoms relaxed, in the same magnetic order, the pressure changes by +1.87 and −1.70 GPa, which is a bulk modulus of 89.2 GPa. Each 1% of volume changes a by 0.34% and c by 0.32%.", "The integral of the spin density's size, which is 0.59 μB per atom, changes by −2.62% when squeezed and by +2.42% when stretched, so d ln m/d ln V is 1.26.", "The remaining notes are on the crystal's structure and ground state.", "In its magnetic order, a distortion strains the crystal by up to 0.2% and shifts atoms by up to 0.04 Å, which is averaged out in the structure that is given."]}, "run_times": {"this_property": ["r²SCAN relaxation in a fixed cell, 6 runs (24 atoms, 216 k-points, spin-polarised): from 54 s (2 steps) to 4.7 min (4 steps) on 16 vCPUs, summing to 17 min."]}}